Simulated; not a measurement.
{"title": "Next cycle's ligand exchange, on α-cristobalite SiO₂(101) with 4.9 single silanols per nm²: first ZnMe₂ binds at O–H and loses Me as CH₄; then H₂O replaces the grafted group's Me with OH, releasing CH₄; and in this step SiCl₄ binds at the grafted group's O–H and loses Cl as HCl", "sort": "next cycle's ligand exchange", "process": "Steps of this sort occur in a precursor's half-cycle of atomic layer deposition. These molecules and this surface are one of many combinations that were calculated for comparison, and need not be a working process.", "equation": "Zn–O–H* + SiCl₄ → Zn–O–SiCl₃* + HCl", "notation": "A star marks what is bound to the surface. The atoms before a grafted atom count the surface's hydrogens that its ligands have taken, and it may be bonded to more. Me is methyl.", "surface": "α-cristobalite SiO₂(101) with 4.9 single silanols per nm², carrying the product of O–H* + ZnMe₂ → O–ZnMe* + CH₄, and then of O–ZnMe* + H₂O → O–Zn(OH)* + CH₄. Its Zn atom is bonded to one O and one OH of the face's own", "molecules": ["ZnMe₂, dimethylzinc", "H₂O, water", "SiCl₄, silicon tetrachloride", "HCl, hydrogen chloride"], "series": [{"series": "on α-cristobalite SiO₂(101) with 4.9 single silanols per nm²: first ZnMe₂ binds at O–H and loses Me as CH₄; then H₂O replaces the grafted group's Me with OH, releasing CH₄; and in this step MCl₄ binds at the grafted group's O–H and loses Cl as HCl", "what_changes": "the central atom M", "here": "Si"}, {"series": "on α-cristobalite SiO₂(101) with 4.9 single silanols per nm², at a grafted M–OH: SiCl₄ binds at O–H and loses Cl as HCl", "what_changes": "the hydroxide or amide that is grafted beneath", "here": "Zn(OH)"}], "method": {"slab": "The slab was cut from the bulk crystal, with two sheets of tetrahedra. Its lowest layers are held at the bulk's places, and their cut bonds are capped with H. Its top was annealed with the learned potential PET-MAD-S 1.6, and r²SCAN+rVV10 then chose among several forms. The cell has r²SCAN+rVV10's own lattice constants. For this record DFT relaxed all but the 40 held atoms of the slab's 114 (ZnSi₃₂H₁₆O₆₅), in a periodic cell of 12.86 by 12.86 Å at 99° (1.63 nm²) that is 27.5 Å high. Any DFT that went into making the slab beforehand, as for its lattice constants, was done in our DFT code, another plane-wave PAW code.", "dft": "Plane-wave PAW DFT in VASP 6.6.1, with a cutoff of 500 eV, the Γ point alone, Gaussian smearing of 0.01 eV and a dipole correction. Each gas is one molecule in a box, at the same cutoff. The PAW datasets are VASP's Cl_h, H_GW, O_GW_new, Si and Zn_GW, whose projectors are applied in real space on slabs. Structures were converged on r²SCAN+rVV10's own forces, to 0.03 eV/Å unless a doubt says otherwise, by our optimiser, in which a learned potential only chooses the next point. Each energy is then a single point from a fresh start, with its total moment held at a whole number. Where a closed shell on a slab had orbitals that polarise easily, or a narrow gap, a start with opposed moments was tried too, and a triplet if that won, if the gap was narrow or, in r²SCAN+rVV10, if one atom had filled and empty levels close together. A molecule with a small gap was tried at other total moments. Other methods began from r²SCAN+rVV10's moments, and on a slab kept an open shell's total. The lowest state is given, and that search can miss a lower one. The values in HSE06-D3(BJ), rev-vdW-DF2 and RPBE are such single points on r²SCAN+rVV10's structures, and not those methods' own minima or saddles. RPBE has no dispersion term, so can put a state that dispersion binds, as it does a large adsorbed molecule, far too high. Short launches in RPBE start each run, seed its spins, and print the charges of r²SCAN+rVV10's orbitals, which they then hold still. Their energies and forces, of which VASP can warn, aren't used.", "search": "Paths were searched with the potential PET-MAD (PET-MAD-S 1.6, learned from r²SCAN without spin), with D3(BJ) added. From 6 choices of reacting atoms it relaxed 219 poses with the bonds half made, tried to climb from 32 of them to saddles, and drove the bonds from 52 other starts, and found 10 paths, repeats included. The choices were of these sorts: at an OH bonded to one Zn, with that group's own hydrogen; at an OH bonded to one Zn, whose proton is passed on by an OH bonded to one Si and one Zn; at an OH bonded to one Zn, whose proton is passed on by an OH bonded to one Si. A second learned potential made 162 further searches for saddles and relaxed 200 poses of the adsorbed gas. The path that is given began as the second potential's proposal. 6 of the lowest paths were then tried in DFT. Each saddle has a negative curvature in DFT, and was followed down on both sides. A lower path, or another reaction altogether, may exist. Any barrier between the gas and the path's start wasn't searched for in DFT.", "zero_point_terms": "They are harmonic, from the vibrations of 8 atoms at and around the reacting bonds, with all the others held. Each is for r²SCAN+rVV10's own states, and needn't suit a method whose value is between others. DFT's are from central differences of 0.03 Å, which soften the turning of an X–H, so that a free H₂'s or HF's reads up to about 200i cm⁻¹. "}, "known_errors": ["This sort of step missed our check against measurements. Against 4 measured apparent activation energies, of silanes with silica's OH and of water with Al–CH₃, with zero-point terms added, r²SCAN+rVV10 was off by 0.27 eV on average (31% of their mean size), and too low in 2. On the same structures the error was 0.26 eV (30%) in HSE06-D3(BJ), 0.28 eV (33%) in rev-vdW-DF2, 0.48 eV (56%) in RPBE. Of 5 differences over 0.3 eV between those cases, r²SCAN+rVV10 had the right sign in 3, and was off by 0.45 eV (55%) on average. One reference was measured in supercritical CO₂, and one is our slope through two measured rates. No barrier of a metal precursor, or on a nitride, was checked. As a rough test of energies, one molecule's ligand exchanges in r²SCAN+rVV10 released this share of a whole cycle's measured heat, which includes the film's condensation: 72% for Al₂O₃. These checks, and any counts of repeated searches, are from calculations in our DFT code, another code. On our DFT code's structures for 81 cases, VASP's barriers and energies differed from that code's by a mean 0.016 eV in r²SCAN+rVV10 (1.4% of their mean size), by 0.009 eV or less in HSE06-D3(BJ) and RPBE (under 1%), and by 0.031 eV in rev-vdW-DF2 (3%). In the 38 quickest of 64 cases that were repeated whole, r²SCAN+rVV10's values differed by a median 0.013 eV (1%). But three of those searches ended with another path or site, and had values up to fourfold, or 1.5 eV, apart.", "In 97 random steps of this kind, searched with one potential, a second search with twice the tries found a path more than 0.1 eV lower, or one with no barrier, in 16, where barriers averaged 0.9 eV. Three slower ones hadn't ended, and neither search can find a mechanism that wasn't among its routes.", "In our DFT code, a finer k-mesh moved barriers and reaction energies by under 0.01 eV on average (under 1%), and by 0.17 eV at most.", "Energies are electronic ones, extrapolated to no smearing, with no zero-point, thermal or entropy terms and no spin–orbit coupling. They hold for this slab and coverage, and the slab's size wasn't varied for this case."], "doubts": ["Some of these results are doubtful; see the notes after them."], "reacting_bonds": {"site_and_mechanism": "at an OH bonded to one Zn, with that group's own hydrogen", "bonds_to_form": ["H114–Cl117", "Si115–O113"], "bonds_to_break": ["O113–H114", "Si115–Cl117"]}, "outcome": "Two saddles were found on the path.", "values": [{"quantity": "barrier, with further reactions", "definition": "The energy of saddle 2 less that of intermediate 1. It's the path's largest rise from a minimum to a later saddle. It isn't that of the equation as written, since other bonds have changed too (in intermediate 1, Zn112–Cl119 formed, and Si115–Cl119 parted).", "eV": {"r²SCAN+rVV10": 1.24, "HSE06-D3(BJ)": 1.28, "rev-vdW-DF2": 1.17, "RPBE": 1.11}, "agreement": "The slab's 3 methods with dispersion span 0.11 eV, or 9% of r²SCAN+rVV10's value.", "zero_point_term_to_add_eV": {"r²SCAN+rVV10": -0.01}}, {"quantity": "saddle's energy from the gas", "definition": "The energy of saddle 1 less that of the reactants apart. It's negative where the saddle lies below the gas's level. In RPBE, another of the path's saddles or minima gives a larger value, which is the one given.", "eV": {"r²SCAN+rVV10": -0.24, "HSE06-D3(BJ)": -0.21, "rev-vdW-DF2": -0.14, "RPBE": 0.53}, "agreement": "The slab's 3 methods with dispersion agree on the sign, and span 0.10 eV, or 42% of r²SCAN+rVV10's value. RPBE, without dispersion, has the opposite sign to r²SCAN+rVV10.", "zero_point_term_to_add_eV": {"r²SCAN+rVV10": 0.02}}, {"quantity": "reverse barrier, out of an earlier well, with further reactions", "definition": "The energy of saddle 1 less that of intermediate 1. It's the largest such rise on the way back from the path's end. Intermediate 1 comes before the step's own change is complete, and from the path's end back to it the largest rise is only 0.58 eV in r²SCAN+rVV10. It isn't that of the equation as written, since other bonds have changed too (in intermediate 1, Zn112–Cl119 formed, and Si115–Cl119 parted).", "eV": {"r²SCAN+rVV10": 1.28, "HSE06-D3(BJ)": 1.36, "rev-vdW-DF2": 1.18, "RPBE": 1.01}, "agreement": "The slab's 3 methods with dispersion span 0.18 eV, or 14% of r²SCAN+rVV10's value.", "zero_point_term_to_add_eV": {"r²SCAN+rVV10": -0.02}}, {"quantity": "adsorption energy", "definition": "The energy of the adsorbed complex less that of the reactants apart. It's negative where the gas binds, before it reacts. Only places near the reacting sites were searched.", "eV": {"r²SCAN+rVV10": -0.47, "HSE06-D3(BJ)": -0.53, "rev-vdW-DF2": -0.42, "RPBE": 0.29}, "agreement": "The slab's 3 methods with dispersion agree on the sign, and span 0.11 eV, or 23% of r²SCAN+rVV10's value. RPBE, without dispersion, has the opposite sign to r²SCAN+rVV10.", "zero_point_term_to_add_eV": {"r²SCAN+rVV10": 0.01}}, {"quantity": "reaction energy", "definition": "The energy of the products apart less that of the reactants apart. It's negative where the step releases energy. The surface after was relaxed from this path's end, and may not be in its lowest form.", "eV": {"r²SCAN+rVV10": -0.65, "HSE06-D3(BJ)": -0.7, "rev-vdW-DF2": -0.53, "RPBE": -0.15}, "agreement": "The slab's 3 methods with dispersion agree on the sign, and span 0.17 eV, or 26% of r²SCAN+rVV10's value. RPBE, without dispersion, has the same sign as r²SCAN+rVV10.", "zero_point_term_to_add_eV": {"r²SCAN+rVV10": -0.11}}, {"quantity": "reaction energy to the lowest product found", "definition": "The same equation's energy, to the lowest product of a separate search over sites and conformers, which a learned potential proposed and DFT relaxed. No path to that product was calculated. This case's series take this value. Its route or site, before it relaxed: at an OH bonded to one Zn, whose proton is passed on by an OH bonded to one Si and one Zn.", "eV": {"r²SCAN+rVV10": -0.71, "HSE06-D3(BJ)": -0.77, "rev-vdW-DF2": -0.55, "RPBE": -0.18}, "agreement": "The slab's 3 methods with dispersion agree on the sign, and span 0.22 eV, or 31% of r²SCAN+rVV10's value. RPBE, without dispersion, has the same sign as r²SCAN+rVV10."}, {"quantity": "reaction energy before anything leaves", "definition": "The energy of the path's end less that of the reactants apart.", "eV": {"r²SCAN+rVV10": -0.86, "HSE06-D3(BJ)": -0.87, "rev-vdW-DF2": -0.7, "RPBE": -0.17}, "agreement": "The slab's 3 methods with dispersion agree on the sign, and span 0.17 eV, or 20% of r²SCAN+rVV10's value. RPBE, without dispersion, has the same sign as r²SCAN+rVV10.", "zero_point_term_to_add_eV": {"r²SCAN+rVV10": -0.05}}, {"quantity": "desorption energy of what leaves", "definition": "The energy of the products apart less that of the path's end. It includes the surface's relaxation afterwards, and no barrier to it was searched for.", "eV": {"r²SCAN+rVV10": 0.21, "HSE06-D3(BJ)": 0.17, "rev-vdW-DF2": 0.17, "RPBE": 0.01}, "agreement": "The slab's 3 methods with dispersion agree on the sign, and span 0.04 eV, or 19% of r²SCAN+rVV10's value.", "zero_point_term_to_add_eV": {"r²SCAN+rVV10": -0.05}}], "rate_constants": {"about": "log₁₀ of rates in s⁻¹ over one saddle at one site, by harmonic transition-state theory. Each takes its method's energies, and r²SCAN+rVV10's quantum vibrations of the atoms that the zero-point terms cover, with those under 50 cm⁻¹ raised to that. The spread is that of the methods with dispersion. It isn't the whole error, since tunnelling, other paths, anharmonic motion and the other atoms' entropy are left out. None is given where a barrier is too low for the theory, or from a molecule that the method binds by under 3kT. They haven't been checked against measurements, and aren't rates of growth or etching.", "tables": [{"of": "From the gas over saddle 1. It's for a free site and an ideal gas at 1 Torr, and holds while adsorbed molecules mostly desorb again. None is given where they would mostly fill the site. In RPBE another saddle or minimum gives a larger rise, so there the step is probably slower.", "rates": [{"celsius": 100, "log10_per_second": {"r²SCAN+rVV10": 3.2, "HSE06-D3(BJ)": 2.8, "rev-vdW-DF2": 1.9, "RPBE": -5.8}, "spread_in_decades": 1.3}, {"celsius": 200, "log10_per_second": {"r²SCAN+rVV10": 2.7, "HSE06-D3(BJ)": 2.4, "rev-vdW-DF2": 1.7, "RPBE": -4.4}, "spread_in_decades": 1.0}, {"celsius": 300, "log10_per_second": {"r²SCAN+rVV10": 2.5, "HSE06-D3(BJ)": 2.2, "rev-vdW-DF2": 1.6, "RPBE": -3.4}, "spread_in_decades": 0.9}, {"celsius": 400, "log10_per_second": {"r²SCAN+rVV10": 2.3, "HSE06-D3(BJ)": 2.1, "rev-vdW-DF2": 1.6, "RPBE": -2.7}, "spread_in_decades": 0.7}]}]}, "notes": ["Where two minima follow each other on the path, the saddle between them wasn't located. They can differ in conformation or in bonding.", "HSE06-D3(BJ)'s exact exchange is on VASP's coarser grid (PRECFOCK = Fast). "], "states": {"about": "All of these are r²SCAN+rVV10's, unless a key names another method. An atom's number is its place in the cell, and a bonded neighbour is any atom within about 1.3 times the sum of the covalent radii, which at a saddle can be a mere contact. Energies count from the surface before the step, with any arriving gas far away. An imaginary wavenumber is from DFT's curvature along a direction that the optimiser's model gave, so its size is roughly a lower limit. Stiff vibrations are the harmonic ones above 1300 cm⁻¹, of the atoms around the reacting bonds alone. A slab's gap and edges are those of the whole thin slab at its k-points, surface states and underside included, so they aren't the material's own. Where a molecule has no bound empty level, its LUMO is a state of its box. The dipole is the whole cell's, and is positive where its positive end is on top. Bader's charges are from VASP's smooth valence density, in basins that critic2 found, and in tests lay up to 0.23 e from those of our DFT code (about 6% of Si's, and 10% of H's). ", "in_order": [{"state": "the surface before the step", "is": "a minimum", "lengths_Å": {"O113–H114": 0.96}, "stiff_vibrations_per_cm": [3832], "bonded_neighbours_Å": {"O113": "H114 0.96, Zn112 1.81", "H114": "O113 0.96"}, "bader_charges_e": {"O113": -1.28, "H114": 0.66}, "gap_eV": {"r²SCAN+rVV10": 5.6, "HSE06-D3(BJ)": 6.74}, "band_edges_from_the_vacuum_eV": {"r²SCAN+rVV10": {"highest_filled": -7.45, "lowest_empty": -1.85}, "HSE06-D3(BJ)": {"highest_filled": -8.38, "lowest_empty": -1.64}}, "dipole_e_Å": -0.08}, {"state": "the arriving gas", "is": "a molecule of SiCl₄", "lengths_Å": {"Si115–Cl117": 2.02}, "bonded_neighbours_Å": {"Si115": "Cl117 2.02, Cl119 2.02, Cl118 2.02, Cl116 2.02", "Cl117": "Si115 2.02"}, "bader_charges_e": {"Si115": 2.91, "Cl117": -0.73}, "homo_lumo_gap_eV": {"r²SCAN+rVV10": 7.12, "HSE06-D3(BJ)": 7.92}}, {"state": "the adsorbed complex", "is": "a minimum off the path, the lowest that was found with the gas whole, which may lie at another site", "energy_eV": -0.47, "lengths_Å": {"Si115–Cl117": 2.02, "Cl119–Si62": 3.76, "Cl117–Si82": 3.77}, "stiff_vibrations_per_cm": [3828], "bonded_neighbours_Å": {"Si62": "O86 1.61, O66 1.61, O71 1.62, O46 1.62", "Si82": "O105 1.61, O86 1.62, O80 1.62, O58 1.63", "Si115": "Cl116 2.02, Cl117 2.02, Cl118 2.02, Cl119 2.03", "Cl117": "Si115 2.02", "Cl119": "Si115 2.03"}, "bader_charges_e": {"Si62": 3.25, "Si82": 3.24, "Si115": 2.89, "Cl117": -0.72, "Cl119": -0.72, "sum over the atoms from the gas": 0.01}, "gap_eV": {"r²SCAN+rVV10": 5.57, "HSE06-D3(BJ)": 6.71}, "dipole_e_Å": -0.08}, {"state": "the path's start", "is": "a minimum", "energy_eV": -0.36, "lengths_Å": {"H114–Cl117": 3.09, "Si115–O113": 3.63, "O113–H114": 0.96, "Si115–Cl117": 2.02}, "other_bonds_since_the_reactants": "Zn112–Cl119 formed"}, {"state": "saddle 1", "is": "a saddle", "energy_eV": -0.24, "lengths_Å": {"H114–Cl117": 2.66, "Si115–O113": 2.54, "O113–H114": 0.96, "Si115–Cl117": 2.03}, "angles_deg": {"O113–H114–Cl117": 96, "Si115–Cl117–H114": 77, "H114–O113–Si115": 106, "Cl117–Si115–O113": 79}, "stiff_vibrations_per_cm": [3773], "bonded_neighbours_Å": {"O113": "H114 0.96, Zn112 1.87", "H114": "O113 0.96", "Si115": "Cl116 2.02, Cl117 2.03, Cl118 2.05, Cl119 2.09", "Cl117": "Si115 2.03"}, "bader_charges_e": {"O113": -1.28, "H114": 0.64, "Si115": 2.87, "Cl117": -0.72}, "gap_eV": {"r²SCAN+rVV10": 5.51, "HSE06-D3(BJ)": 6.59}, "dipole_e_Å": -0.25, "other_bonds_since_the_reactants": "Zn112–Cl119 formed"}, {"state": "intermediate 1", "is": "a minimum", "energy_eV": -1.52, "lengths_Å": {"H114–Cl117": 3.08, "Si115–O113": 1.66, "O113–H114": 0.98, "Si115–Cl117": 2.02}, "stiff_vibrations_per_cm": [3473], "bonded_neighbours_Å": {"H114": "O113 0.98", "Si115": "O113 1.66, Cl116 2.01, Cl118 2.01, Cl117 2.02", "Cl117": "Si115 2.02"}, "bader_charges_e": {"O113": -1.47, "H114": 0.69, "Si115": 2.98, "Cl117": -0.72}, "gap_eV": {"r²SCAN+rVV10": 5.33, "HSE06-D3(BJ)": 6.25}, "dipole_e_Å": -0.4, "other_bonds_since_the_reactants": "Zn112–Cl119 formed, and Zn112–O113 and Si115–Cl119 parted"}, {"state": "intermediate 2", "is": "a minimum", "energy_eV": -0.32, "lengths_Å": {"H114–Cl117": 2.4, "Si115–O113": 1.71, "O113–H114": 0.97, "Si115–Cl117": 2.29}, "other_bonds_since_the_reactants": "Zn112–Cl119 formed, and Zn112–O113 parted"}, {"state": "saddle 2", "is": "a saddle", "energy_eV": -0.28, "lengths_Å": {"H114–Cl117": 2.21, "Si115–O113": 1.69, "O113–H114": 0.98, "Si115–Cl117": 2.6}, "angles_deg": {"O113–H114–Cl117": 116, "Si115–Cl117–H114": 54, "H114–O113–Si115": 108, "Cl117–Si115–O113": 78}, "stiff_vibrations_per_cm": [3505], "bonded_neighbours_Å": {"H114": "O113 0.98", "Si115": "O113 1.69, Cl118 2.02, Cl116 2.07, Cl119 2.13, Cl117 2.60", "Cl117": "Si115 2.60"}, "bader_charges_e": {"O113": -1.47, "H114": 0.69, "Si115": 2.91, "Cl117": -0.69}, "gap_eV": {"r²SCAN+rVV10": 5.41, "HSE06-D3(BJ)": 6.27}, "dipole_e_Å": -0.18, "other_bonds_since_the_reactants": "Zn112–Cl119 formed, and Zn112–O113 parted"}, {"state": "the path's end", "is": "a minimum", "energy_eV": -0.86, "lengths_Å": {"H114–Cl117": 1.33, "Si115–O113": 1.61, "O113–H114": 1.69, "Si115–Cl117": 3.92}, "stiff_vibrations_per_cm": [2282], "bonded_neighbours_Å": {"O113": "Si115 1.61, Zn112 1.91", "H114": "Cl117 1.33", "Si115": "O113 1.61, Cl118 2.02, Cl116 2.02, Cl119 2.05", "Cl117": "H114 1.33"}, "bader_charges_e": {"O113": -1.46, "H114": 0.43, "Si115": 2.98, "Cl117": -0.44}, "gap_eV": {"r²SCAN+rVV10": 5.74, "HSE06-D3(BJ)": 6.9}, "dipole_e_Å": -0.14}, {"state": "the surface after the step", "is": "a minimum", "lengths_Å": {"Si115–O113": 1.59}, "bonded_neighbours_Å": {"O113": "Si115 1.59, Zn112 1.82", "Si115": "O113 1.59, Cl116 2.03, Cl118 2.04, Cl119 2.04"}, "bader_charges_e": {"O113": -1.46, "Si115": 2.98}, "gap_eV": {"r²SCAN+rVV10": 5.81, "HSE06-D3(BJ)": 6.95}, "band_edges_from_the_vacuum_eV": {"r²SCAN+rVV10": {"highest_filled": -7.98, "lowest_empty": -2.16}, "HSE06-D3(BJ)": {"highest_filled": -8.85, "lowest_empty": -1.9}}, "dipole_e_Å": -0.33}, {"state": "the leaving gas", "is": "a molecule of HCl", "lengths_Å": {"H114–Cl117": 1.28}, "stiff_vibrations_per_cm": [2969], "bonded_neighbours_Å": {"H114": "Cl117 1.28", "Cl117": "H114 1.28"}, "bader_charges_e": {"H114": 0.28, "Cl117": -0.28}, "homo_lumo_gap_eV": {"r²SCAN+rVV10": 7.8, "HSE06-D3(BJ)": 8.31}}]}, "structures": {"about": "Positions in Å of the reacting groups and the atoms that hold them, with the vacuum along +z. The slab is periodic in its plane, so two bonded atoms may be printed a cell apart. The minima and saddles are r²SCAN+rVV10's."}, "notes_on_the_results": {"doubts": ["Intermediate 2 lies 1.20 eV above intermediate 1. No path up to it was converged, so a higher saddle may lie there.", "By intermediate 1, Zn112–Cl119 formed, and Si115–Cl119 parted too. The equation doesn't show that, and the energies include it.", "The barrier counts from intermediate 1, in which a bond has already changed, and which lies 1.05 eV below the whole adsorbed gas.", "The prepared hydroxide is metastable. "]}, "run_times": ["search for the lowest product with the learned potential PET-MAD and D3(BJ), 3 runs (119 to 121 atoms): 494 to 933 s each on 16 vCPUs (AMD EPYC).", "first guesses at the step's saddles with the learned potential PET-MAD and D3(BJ), 3 runs (119 to 121 atoms): 381 to 495 s each on 16 vCPUs (AMD EPYC, Intel Xeon).", "relaxations with a learned potential, and not DFT, 4 runs (114 to 119 atoms): 30 to 53 s each on one shared H100.", "checks of the proposed structures with the learned potential PET-MAD and D3(BJ), 4 runs (119 to 121 atoms): 25 to 400 s each on 8 vCPUs (AMD EPYC, Intel Xeon).", "r²SCAN+rVV10 relaxation in VASP, with the learned potential PET-MAD choosing the steps, 20 runs (112 to 119 atoms): 327 to 3,422 s each on 32 vCPUs (AMD EPYC, Intel Xeon).", "r²SCAN+rVV10 single point in VASP, after a rough start in RPBE, 26 runs (112 to 119 atoms): 272 to 674 s each on 32 vCPUs (AMD EPYC, Intel Xeon).", "r²SCAN+rVV10 relaxation of a molecule in VASP, with the learned potential PET-MAD choosing the steps, 4 runs (2 to 9 atoms): 84 to 521 s each on 8 vCPUs (AMD EPYC, Intel Xeon).", "r²SCAN+rVV10 single point of a molecule in VASP, after a rough start in RPBE, 4 runs (2 to 9 atoms): 82 to 213 s each on 8 vCPUs (AMD EPYC, Intel Xeon).", "search for the step's paths with the learned potential PET-MAD and D3(BJ) (119 atoms): 7,743 s on 16 vCPUs (Intel Xeon).", "searches for saddles and their ends with a learned potential, and not DFT, 3 runs (119 atoms): 23 to 363 s each on one shared H100.", "turning groups about their bonds, with no energies: 3 s on 4 vCPUs (AMD EPYC).", "r²SCAN+rVV10 search for saddles and their ends in VASP, with the learned potential PET-MAD choosing the steps, 2 runs (119 atoms): 6,300 to 15,317 s each on 32 vCPUs (AMD EPYC, Intel Xeon).", "rev-vdW-DF2 single point in VASP, after a rough start in RPBE, 8 runs (114 to 119 atoms): 256 to 391 s each on 16 vCPUs (AMD EPYC, Intel Xeon).", "RPBE single point in VASP, after a rough start in RPBE, 8 runs (114 to 119 atoms): 211 to 345 s each on 16 vCPUs (AMD EPYC, Intel Xeon).", "HSE06-D3(BJ) single point in VASP, after a rough start in RPBE, 8 runs (114 to 119 atoms): 395 to 1,004 s each on 32 vCPUs (AMD EPYC, Intel Xeon).", "rev-vdW-DF2 single point of a molecule in VASP, after a rough start in RPBE, 2 runs (2 to 5 atoms): 34 to 49 s each on 8 vCPUs (AMD EPYC).", "RPBE single point of a molecule in VASP, after a rough start in RPBE, 2 runs (2 to 5 atoms): 21 to 23 s each on 8 vCPUs (AMD EPYC, Intel Xeon).", "HSE06-D3(BJ) single point of a molecule in VASP, after a rough start in RPBE, 2 runs (2 to 5 atoms): 31 to 42 s each on 8 vCPUs (AMD EPYC).", "r²SCAN+rVV10 force constants by finite differences in VASP, 7 runs (114 to 119 atoms): 2,879 to 7,241 s each on 32 vCPUs (AMD EPYC, Intel Xeon).", "r²SCAN+rVV10 force constants by finite differences in VASP, 2 runs (2 to 5 atoms): 251 to 1,068 s each on 8 vCPUs (AMD EPYC, Intel Xeon)."]}